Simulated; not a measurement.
{"subject": "A step of wet etching: the Si–N bond of Si(NHSiH₃)₂(NH₂)–NHSiH₃, attacked in water by HF₂⁻ with NH₄⁺, with 3 further water molecules", "context": "The cluster is a free molecule that stands for one site of silicon nitride, with no lattice to hold it. The etchant is met in buffered HF. Clusters and etchants are crossed systematically, so this needn't be a workable etch, and one step's rate isn't a film's etch rate.", "cluster_smiles": "N[Si:1](N[SiH3])(N[SiH3])[NH:2][SiH3]", "etchant_smiles": "[F-:3].F.[NH4+]", "numbered_atoms": "1 is the centre, 2 leaves it, and 3 or an atom like it attacks. Protons on N, O, S and halogens are free to move, so the names are of the starting forms.", "total_charge": 0, "method": {"search": "A learned potential (OrbMol-v2), with a correction for the solvent that we fitted to DFT, searched at random for the complexes, intermediates and saddles, with protons passing directly or by way of the other molecules. It kept only paths on which the named etchant breaks the named bond, though a water may bind the centre too, and which leave the cluster's other bonds whole. So an attack by another of the molecules, on another bond or on a capping group may be faster. Most of that search ran on a quicker network that we taught to copy the potential, which then refined the lowest. All structures are closed shells, so no path by way of radicals, or of the solid's own electrons and holes, was searched.", "structures_and_vibrations": "B3LYP-D4 in PySCF, in a C-PCM continuum of water with SMD's radii (but at least 2 Å for metals), then converged the lowest candidates, followed each saddle downhill to both its ends by relaxations in short steps, and gave the vibrations, by differences of its forces. Its basis is def2-SVP on H to F, and def2-TZVP on heavier atoms without the main groups' f functions, with diffuse functions on N, chalcogens and halogens. Every structure, vibration and energy here is from DFT or beyond. ", "energies": "Final energies are single points by PySCF, in the def2-TZVPD basis with density fitting, in SMD's continuum of water at 25 °C, with SMD18's radii for Br and I and at least 2 Å for each metal. Elements past Kr have def2's scalar-relativistic core potentials, and there is no other relativity, no spin–orbit coupling and no counterpoise correction. The second continuum is C-PCM, with 1.2 times the van der Waals radii (1.32 Å for H, and at least 2.4 Å for metals) and no surface tensions. The values in a vacuum are on the same structures. There most ions with two or more negative charges don't bind their last electrons, which only the basis holds in. CCSD(T) is a composite estimate of its basis limit in a vacuum, with ωB97M-V's solvation energy added: Hartree–Fock in quadruple zeta, MP2's correlation extrapolated from triple and quadruple zeta (both by PySCF), and Psi4's DLPNO-CCSD(T) less its local MP2 in triple zeta, with its normal cut-offs, but for a tight one on pairs and looser ones on triples. The bases are jun-cc-pV(n+d)Z for H, B to F and Al to Cl, cc-pwCVnZ for the d block, and aug-cc-pwCVnZ less its highest diffuse shell for the heavier p block, with core potentials from Cu on. The d block's outer cores and the heavier p block's d shells are correlated, and other cores are frozen. On 14 small reactions of ours, the local approximation was 0.014 eV (0.6% of their mean size) from canonical CCSD(T) on average, and at most 0.04 eV (3%), and bound every complex a little too weakly.", "charges_and_bond_orders": "Charges, Wiberg's bond orders (both in intrinsic atomic orbitals) and frontier levels are ωB97M-V's in SMD. Atoms are numbered by their lines in that point's own structure, and angles are in degrees.", "free_energies": "A free energy adds to each method's energy the zero-point and thermal terms of a rigid rotor and harmonic oscillator, with Grimme's free-rotor entropy for soft modes, at 1 mol/L. Each state is the lowest arrangement that was found for it, with no symmetry number or entropy of conformers, so values are for one bond. Changes of conformer and of hydrogen bonds, the moves of protons away from an intermediate's centre or within the reactants' and products' complexes, and a metal's uptake of water are all taken to be fast.", "barriers_and_rates": "The barrier is the largest rise in free energy along the path, from the separate reactants, their complex, or any intermediate that is reached before that rise's top. B3LYP-D4, with estimated thermal terms, judges which minima off the path are so reached. But where such a minimum seemed deep enough to raise the barrier, and its way in lay within about 30 kJ/mol of that top, ωB97M-V at 25 °C settles it for all methods. Every method's barrier is along the path that is lowest by ωB97M-V, which needn't be its own lowest. Rates are Eyring's, with no tunnelling or recrossing. The continuum is that of pure water at 25 °C at every temperature, which is a rough stand-in for a hot or concentrated bath, and its own entropy is counted in the energy. Bringing molecules together costs a gas's entropy here, so a barrier from the separate reactants probably grows too fast with temperature, by roughly 15 kJ/mol in 100 K, and these rates give no reliable activation energy."}, "known_errors": "These calculations missed their check against measurements, in every method. On 31 measured rates of molecules in water, ωB97M-V's barriers are 13 kJ/mol (17%) off on average, which is over a hundredfold in rate. It orders 49 of 53 clearly different pairs of molecules' rates rightly, but its differences are about as far off as the measured ones are large. Against 19 etch rates of Si, Ge and their compounds, each taken as one site's barrier, it's 27 kJ/mol (30%) off, and orders only 16 of 21 clear pairs rightly, so it doesn't predict selectivities. Its 22 activation energies are 30 kJ/mol (51%) too low on average. No molecule tested an oxidation, fluoride's attack on Si, or any bond of Si or Ge but Si–O, and nothing tested HfO₂, ZrO₂, a low-k film or any III–V compound but AlN. For Si–N bonds, ωB97M-V's barriers are 38 kJ/mol (40%) too low on average against six etch rates of silicon nitride, and they wrongly make it faster than silica in dilute HF. In our own tests, three new searches in place of the one, with an earlier and less thorough way of following them up, moved 102 barriers by 4 kJ/mol (6%) on average, 13 of them by over 10, and by at most 26. Converging and vibrating the structures again in a triple-zeta basis on every atom moved 21 smaller cases' barriers by 1.2 kJ/mol (1.4%) on average, and by at most 4. The forces leave out the grid's response. Adding it, on a finer grid, moved 34 structures' free energies by 0.3 kJ/mol on average (0.4% of a typical barrier), and by at most 3.", "separate_reactants": {"about": "The zero of every level is the cluster alone at 1 mol/L, and the etchant together with its waters at 1 mol/L, each in the continuum. That leaves out the coming together of HF₂⁻ and NH₄⁺ from a dilute bath, whose free energy is +11 kJ/mol by ωB97M-V at 1 mol/L, from three waters round each.", "cluster": {"centre": "Si2", "centre's_charge": 1.76, "centre's_neighbours": [{"atoms": "Si2–N7", "group": "NH(Si), which leaves", "length_ang": 1.724, "bond_order": 0.75, "charge": -1.2, "hydrogen_bonds_accepted": 0}, {"atoms": "Si2–N1", "group": "NH₂", "length_ang": 1.716, "bond_order": 0.82, "charge": -1.05, "hydrogen_bonds_accepted": 0, "angle_from_the_leaving_atom": 110}, {"atoms": "Si2–N3", "group": "NH(Si)", "length_ang": 1.729, "bond_order": 0.73, "charge": -1.2, "hydrogen_bonds_accepted": 0, "angle_from_the_leaving_atom": 106}, {"atoms": "Si2–N5", "group": "NH(Si)", "length_ang": 1.72, "bond_order": 0.76, "charge": -1.19, "hydrogen_bonds_accepted": 0, "angle_from_the_leaving_atom": 109}], "highest_filled_eV": -9.426, "lowest_empty_eV": 0.859}, "etchant_with_its_waters": {"molecules": "HF₂⁻ + NH₄⁺ + 3 H₂O", "highest_filled_eV": -11.541}}, "mechanism": "associative: the centre takes a new group, and the bond breaks afterwards", "lowest_path_found": [{"point": "the reactants' complex", "molecules": "Si₄H₁₅N₄⁺ + 2 F⁻ + NH₄⁺ + 3 H₂O", "free_energy_at_25_C_kJ_per_mol": {"ωB97M-V": 3.1, "PBE0-D3(BJ)": -6.4, "r²SCAN-D4": -5.7, "LC-ωPBE-D3(BJ)": -4.1, "ωB97M-V in C-PCM": 15.4}, "energy_without_thermal_terms_by_ωB97M-V_kJ_per_mol": -62.5, "centre": "Si2", "centre's_charge": 1.77, "centre's_neighbours": [{"atoms": "Si2–N7", "group": "NH(Si), which leaves", "length_ang": 1.697, "bond_order": 0.83, "charge": -1.19, "hydrogen_bonds_accepted": 0}, {"atoms": "Si2–N1", "group": "NH₃", "length_ang": 1.822, "bond_order": 0.58, "charge": -0.82, "hydrogen_bonds_accepted": 0, "angle_from_the_leaving_atom": 108}, {"atoms": "Si2–N3", "group": "NH(Si)", "length_ang": 1.697, "bond_order": 0.82, "charge": -1.2, "hydrogen_bonds_accepted": 0, "angle_from_the_leaving_atom": 113}, {"atoms": "Si2–N5", "group": "NH(Si)", "length_ang": 1.704, "bond_order": 0.81, "charge": -1.19, "hydrogen_bonds_accepted": 0, "angle_from_the_leaving_atom": 111}]}, {"point": "saddle 1", "what": "Between the two ends of its descents, Si2–F10 forms.", "unstable_mode_per_cm": "114i", "that_mode_mostly_changes": ["Si2–F10"], "free_energy_at_25_C_kJ_per_mol": {"ωB97M-V": 28.4, "PBE0-D3(BJ)": 31.0, "r²SCAN-D4": 22.6, "LC-ωPBE-D3(BJ)": 28.7, "ωB97M-V in C-PCM": 45.3}, "energy_without_thermal_terms_by_ωB97M-V_kJ_per_mol": -52.0, "centre": "Si2", "centre's_charge": 1.75, "centre's_neighbours": [{"atoms": "Si2–N7", "group": "NH(Si), which leaves", "length_ang": 1.75, "bond_order": 0.72, "charge": -1.19, "hydrogen_bonds_accepted": 0}, {"atoms": "Si2–N1", "group": "NH₃", "length_ang": 1.848, "bond_order": 0.55, "charge": -0.78, "hydrogen_bonds_accepted": 0, "angle_from_the_leaving_atom": 96}, {"atoms": "Si2–N3", "group": "NH(Si)", "length_ang": 1.708, "bond_order": 0.82, "charge": -1.16, "hydrogen_bonds_accepted": 0, "angle_from_the_leaving_atom": 105}, {"atoms": "Si2–N5", "group": "NH(Si)", "length_ang": 1.711, "bond_order": 0.8, "charge": -1.17, "hydrogen_bonds_accepted": 0, "angle_from_the_leaving_atom": 102}, {"atoms": "Si2–F10", "group": "F", "length_ang": 2.272, "bond_order": 0.17, "charge": -0.66, "hydrogen_bonds_accepted": 2, "angle_from_the_leaving_atom": 174}]}, {"point": "intermediate 1", "what": "an adduct", "molecules": "Si₄H₁₅N₄F + F⁻ + NH₄⁺ + 3 H₂O", "free_energy_at_25_C_kJ_per_mol": {"ωB97M-V": -36.1, "PBE0-D3(BJ)": -31.4, "r²SCAN-D4": -41.6, "LC-ωPBE-D3(BJ)": -33.4, "ωB97M-V in C-PCM": -28.0}, "energy_without_thermal_terms_by_ωB97M-V_kJ_per_mol": -114.0, "centre": "Si2", "centre's_charge": 1.74, "centre's_neighbours": [{"atoms": "Si2–N7", "group": "NH(Si), which leaves", "length_ang": 1.737, "bond_order": 0.75, "charge": -1.18, "hydrogen_bonds_accepted": 0}, {"atoms": "Si2–N1", "group": "NH₃", "length_ang": 1.989, "bond_order": 0.44, "charge": -0.77, "hydrogen_bonds_accepted": 0, "angle_from_the_leaving_atom": 90}, {"atoms": "Si2–N3", "group": "NH(Si)", "length_ang": 1.74, "bond_order": 0.75, "charge": -1.18, "hydrogen_bonds_accepted": 0, "angle_from_the_leaving_atom": 122}, {"atoms": "Si2–N5", "group": "NH(Si)", "length_ang": 1.759, "bond_order": 0.71, "charge": -1.18, "hydrogen_bonds_accepted": 1, "angle_from_the_leaving_atom": 118}, {"atoms": "Si2–F9", "group": "F", "length_ang": 1.751, "bond_order": 0.43, "charge": -0.61, "hydrogen_bonds_accepted": 0, "angle_from_the_leaving_atom": 90}]}, {"point": "saddle 2", "what": "Between the two ends of its descents, H33 moves from N11 to N7.", "unstable_mode_per_cm": "890i", "that_mode_mostly_changes": ["N11–H33", "N7–H33"], "free_energy_at_25_C_kJ_per_mol": {"ωB97M-V": 1.7, "PBE0-D3(BJ)": -0.5, "r²SCAN-D4": -11.5, "LC-ωPBE-D3(BJ)": 0.0, "ωB97M-V in C-PCM": 12.1}, "energy_without_thermal_terms_by_ωB97M-V_kJ_per_mol": -75.0, "centre": "Si2", "centre's_charge": 1.75, "centre's_neighbours": [{"atoms": "Si2–N7", "group": "NH₂(Si), which leaves", "length_ang": 1.818, "bond_order": 0.6, "charge": -1.04, "hydrogen_bonds_accepted": 0}, {"atoms": "Si2–N1", "group": "NH₃", "length_ang": 1.96, "bond_order": 0.47, "charge": -0.78, "hydrogen_bonds_accepted": 0, "angle_from_the_leaving_atom": 89}, {"atoms": "Si2–N3", "group": "NH(Si)", "length_ang": 1.726, "bond_order": 0.79, "charge": -1.17, "hydrogen_bonds_accepted": 0, "angle_from_the_leaving_atom": 117}, {"atoms": "Si2–N5", "group": "NH(Si)", "length_ang": 1.738, "bond_order": 0.77, "charge": -1.16, "hydrogen_bonds_accepted": 1, "angle_from_the_leaving_atom": 117}, {"atoms": "Si2–F9", "group": "F", "length_ang": 1.741, "bond_order": 0.44, "charge": -0.61, "hydrogen_bonds_accepted": 0, "angle_from_the_leaving_atom": 89}], "other_changing_bonds": [{"atoms": "N7–H33", "length_ang": 1.232, "bond_order": 0.49}, {"atoms": "N11–H33", "length_ang": 1.389, "bond_order": 0.36}]}, {"point": "intermediate 2", "what": "an adduct", "molecules": "Si₄H₁₆N₄F⁺ + F⁻ + NH₃ + 3 H₂O", "free_energy_at_25_C_kJ_per_mol": {"ωB97M-V": -0.4, "PBE0-D3(BJ)": 2.2, "r²SCAN-D4": -6.6, "LC-ωPBE-D3(BJ)": 0.7, "ωB97M-V in C-PCM": 10.3}, "energy_without_thermal_terms_by_ωB97M-V_kJ_per_mol": -82.5, "centre": "Si2", "centre's_charge": 1.75, "centre's_neighbours": [{"atoms": "Si2–N7", "group": "NH₂(Si), which leaves", "length_ang": 1.846, "bond_order": 0.56, "charge": -0.99, "hydrogen_bonds_accepted": 0}, {"atoms": "Si2–N1", "group": "NH₃", "length_ang": 1.953, "bond_order": 0.48, "charge": -0.78, "hydrogen_bonds_accepted": 0, "angle_from_the_leaving_atom": 88}, {"atoms": "Si2–N3", "group": "NH(Si)", "length_ang": 1.721, "bond_order": 0.8, "charge": -1.17, "hydrogen_bonds_accepted": 0, "angle_from_the_leaving_atom": 117}, {"atoms": "Si2–N5", "group": "NH(Si)", "length_ang": 1.733, "bond_order": 0.78, "charge": -1.16, "hydrogen_bonds_accepted": 1, "angle_from_the_leaving_atom": 116}, {"atoms": "Si2–F9", "group": "F", "length_ang": 1.735, "bond_order": 0.45, "charge": -0.6, "hydrogen_bonds_accepted": 0, "angle_from_the_leaving_atom": 88}]}, {"point": "saddle 3", "what": "Between the two ends of its descents, H30 moves from N1 to N11.", "unstable_mode_per_cm": "1062i", "that_mode_mostly_changes": ["N11–H30", "N1–H30"], "free_energy_at_25_C_kJ_per_mol": {"ωB97M-V": 11.2, "PBE0-D3(BJ)": 8.6, "r²SCAN-D4": -2.6, "LC-ωPBE-D3(BJ)": 10.7, "ωB97M-V in C-PCM": 17.4}, "energy_without_thermal_terms_by_ωB97M-V_kJ_per_mol": -58.2, "centre": "Si2", "centre's_charge": 1.76, "centre's_neighbours": [{"atoms": "Si2–N7", "group": "NH₂(Si), which leaves", "length_ang": 1.999, "bond_order": 0.44, "charge": -0.95, "hydrogen_bonds_accepted": 0}, {"atoms": "Si2–N1", "group": "NH₃", "length_ang": 1.809, "bond_order": 0.61, "charge": -0.89, "hydrogen_bonds_accepted": 0, "angle_from_the_leaving_atom": 88}, {"atoms": "Si2–N3", "group": "NH(Si)", "length_ang": 1.731, "bond_order": 0.78, "charge": -1.17, "hydrogen_bonds_accepted": 0, "angle_from_the_leaving_atom": 91}, {"atoms": "Si2–N5", "group": "NH(Si)", "length_ang": 1.726, "bond_order": 0.79, "charge": -1.18, "hydrogen_bonds_accepted": 0, "angle_from_the_leaving_atom": 90}, {"atoms": "Si2–F9", "group": "F", "length_ang": 1.735, "bond_order": 0.45, "charge": -0.62, "hydrogen_bonds_accepted": 0, "angle_from_the_leaving_atom": 178}], "other_changing_bonds": [{"atoms": "N1–H30", "length_ang": 1.273, "bond_order": 0.46}, {"atoms": "N11–H30", "length_ang": 1.332, "bond_order": 0.41}]}, {"point": "intermediate 3", "what": "an adduct", "molecules": "Si₄H₁₅N₄F + F⁻ + NH₄⁺ + 3 H₂O", "free_energy_at_25_C_kJ_per_mol": {"ωB97M-V": -3.7, "PBE0-D3(BJ)": 0.3, "r²SCAN-D4": -9.2, "LC-ωPBE-D3(BJ)": -1.4, "ωB97M-V in C-PCM": 4.6}, "energy_without_thermal_terms_by_ωB97M-V_kJ_per_mol": -80.4, "centre": "Si2", "centre's_charge": 1.74, "centre's_neighbours": [{"atoms": "Si2–N7", "group": "NH₂(Si), which leaves", "length_ang": 2.019, "bond_order": 0.42, "charge": -0.95, "hydrogen_bonds_accepted": 0}, {"atoms": "Si2–N1", "group": "NH₂", "length_ang": 1.758, "bond_order": 0.73, "charge": -1.01, "hydrogen_bonds_accepted": 1, "angle_from_the_leaving_atom": 89}, {"atoms": "Si2–N3", "group": "NH(Si)", "length_ang": 1.743, "bond_order": 0.74, "charge": -1.17, "hydrogen_bonds_accepted": 0, "angle_from_the_leaving_atom": 90}, {"atoms": "Si2–N5", "group": "NH(Si)", "length_ang": 1.738, "bond_order": 0.75, "charge": -1.18, "hydrogen_bonds_accepted": 0, "angle_from_the_leaving_atom": 90}, {"atoms": "Si2–F9", "group": "F", "length_ang": 1.742, "bond_order": 0.45, "charge": -0.63, "hydrogen_bonds_accepted": 0, "angle_from_the_leaving_atom": 179}], "imaginary_modes_counted_as_real_per_cm": ["11i"]}, {"point": "saddle 4", "what": "Between the two ends of its descents, Si2–N7 breaks.", "unstable_mode_per_cm": "98i", "that_mode_mostly_changes": ["Si2–N7"], "free_energy_at_25_C_kJ_per_mol": {"ωB97M-V": 4.6, "PBE0-D3(BJ)": 11.8, "r²SCAN-D4": 3.0, "LC-ωPBE-D3(BJ)": 11.0, "ωB97M-V in C-PCM": 11.5}, "energy_without_thermal_terms_by_ωB97M-V_kJ_per_mol": -64.9, "centre": "Si2", "centre's_charge": 1.8, "centre's_neighbours": [{"atoms": "Si2–N7", "group": "NH₂(Si), which leaves", "length_ang": 2.594, "bond_order": 0.15, "charge": -1.0, "hydrogen_bonds_accepted": 0}, {"atoms": "Si2–N1", "group": "NH₂", "length_ang": 1.726, "bond_order": 0.79, "charge": -1.01, "hydrogen_bonds_accepted": 1, "angle_from_the_leaving_atom": 80}, {"atoms": "Si2–N3", "group": "NH(Si)", "length_ang": 1.721, "bond_order": 0.76, "charge": -1.19, "hydrogen_bonds_accepted": 0, "angle_from_the_leaving_atom": 83}, {"atoms": "Si2–N5", "group": "NH(Si)", "length_ang": 1.714, "bond_order": 0.78, "charge": -1.19, "hydrogen_bonds_accepted": 0, "angle_from_the_leaving_atom": 82}, {"atoms": "Si2–F9", "group": "F", "length_ang": 1.672, "bond_order": 0.54, "charge": -0.61, "hydrogen_bonds_accepted": 0, "angle_from_the_leaving_atom": 175}]}, {"point": "the products' complex", "molecules": "Si₃H₁₁N₃F₂ + SiH₅N + NH₃ + 3 H₂O", "free_energy_at_25_C_kJ_per_mol": {"ωB97M-V": -48.8, "PBE0-D3(BJ)": -38.9, "r²SCAN-D4": -51.1, "LC-ωPBE-D3(BJ)": -38.0, "ωB97M-V in C-PCM": -44.4}, "energy_without_thermal_terms_by_ωB97M-V_kJ_per_mol": -120.4, "centre": "Si2", "centre's_charge": 1.84, "centre's_neighbours": [{"atoms": "Si2–N7", "group": "NH₂(Si), which leaves", "length_ang": 3.892, "bond_order": 0, "charge": -1.02, "hydrogen_bonds_accepted": 1}, {"atoms": "Si2–N1", "group": "NH₃", "length_ang": 1.853, "bond_order": 0.54, "charge": -0.79, "hydrogen_bonds_accepted": 0}, {"atoms": "Si2–N3", "group": "NH(Si)", "length_ang": 1.739, "bond_order": 0.75, "charge": -1.17, "hydrogen_bonds_accepted": 1}, {"atoms": "Si2–N5", "group": "NH(Si)", "length_ang": 1.724, "bond_order": 0.79, "charge": -1.17, "hydrogen_bonds_accepted": 0}, {"atoms": "Si2–F9", "group": "F", "length_ang": 1.741, "bond_order": 0.44, "charge": -0.64, "hydrogen_bonds_accepted": 0}, {"atoms": "Si2–F10", "group": "F", "length_ang": 1.715, "bond_order": 0.49, "charge": -0.64, "hydrogen_bonds_accepted": 0}]}], "net_reaction": {"about": "That bond's reaction with the neutral reagent, between separate molecules in the continuum with no explicit water, each at 1 mol/L but for water, which is pure. Against eight measured equilibria, ωB97M-V's net reactions are 28 kJ/mol (109%) too favourable for the four in which HF replaces a borate's OH, and 6 (47%) off on average for the rest. Against the NBS tables (Wagman et al., J. Phys. Chem. Ref. Data 11, Suppl. 2, 1982), ωB97M-V in SMD hydrates a lone HF 14 kJ/mol (43%) too weakly, and a water 4 kJ/mol (16%) too strongly, which by itself makes the side with HF too high.", "smiles": "F + N[Si](N[SiH3])(N[SiH3])N[SiH3] >> N[SiH3] + N[Si](F)(N[SiH3])N[SiH3]", "free_energy_at_25_C_kJ_per_mol": {"ωB97M-V": -82.4, "PBE0-D3(BJ)": -76.0, "r²SCAN-D4": -86.7, "LC-ωPBE-D3(BJ)": -74.7, "CCSD(T)": -81.3, "ωB97M-V in C-PCM": -83.8}, "energy_without_thermal_terms_by_ωB97M-V_kJ_per_mol": -71.7}, "other_saddles_or_held_points": {"about": "These are the structures' own B3LYP-D4 energies, with no thermal terms, above the reactants' complex. None is on the paths above.", "list": [{"between": ["intermediate 1", "an adduct"], "is_a_saddle": true, "energy_kJ_per_mol": 12.1, "changing_bonds_ang": ["N–H 1.21", "N–H 1.41"]}, {"between": ["an adduct", "an adduct"], "is_a_saddle": true, "energy_kJ_per_mol": 30.3, "changing_bonds_ang": ["N–H 1.30", "N–H 1.30"]}]}, "starts_in_the_search": 11017, "series": ["Si(NH₂)–NHSiH₃, with NH₂ or NHSiH₃ on the centre, in which what changes is the number of NHSiH₃ groups on the centre", "Si(NHSiH₃)₂(NH₂)–NHSiH₃ with each etchant"], "structures_ang": {"the separate cluster": ["N -1.683 1.967 0.838", "Si -0.598 0.756 0.290", "N 0.693 1.296 -0.725", "Si 1.184 0.576 -2.216", "N 0.126 0.011 1.661", "Si 1.791 -0.418 1.836", "N -1.451 -0.433 -0.621", "Si -1.485 -2.130 -0.303", "H -1.323 2.717 1.427", "H -2.371 2.342 0.186", "H 1.184 2.150 -0.459", "H 2.419 1.266 -2.667", "H 1.474 -0.873 -2.068", "H 0.166 0.707 -3.294", "H -0.473 -0.176 2.466", "H 2.691 0.764 1.925", "H 2.274 -1.250 0.705", "H 1.926 -1.196 3.094", "H -2.026 -0.116 -1.403", "H -2.265 -2.776 -1.390", "H -2.129 -2.464 0.996", "H -0.123 -2.722 -0.276"], "the reactants' complex": ["N -0.959 1.697 -0.465", "Si 0.632 0.972 0.046", "N 0.330 -0.686 0.251", "Si 1.347 -1.993 -0.252", "N 1.090 1.695 1.519", "Si 1.426 0.849 2.997", "N 1.761 1.298 -1.177", "Si 3.346 1.971 -0.997", "F -1.719 0.453 -2.669", "F -2.281 -1.525 1.072", "N -2.536 -1.795 -1.566", "O 0.643 0.121 -3.718", "O -1.235 -2.619 3.216", "O -2.812 0.959 1.555", "H -0.904 2.712 -0.606", "H -1.298 1.263 -1.375", "H -0.587 -0.967 0.634", "H 0.960 -3.202 0.514", "H 2.770 -1.669 0.009", "H 1.217 -2.304 -1.703", "H 1.185 2.712 1.558", "H 2.466 -0.191 2.805", "H 1.909 1.852 3.977", "H 0.222 0.179 3.552", "H 1.507 0.974 -2.123", "H 3.984 1.973 -2.337", "H 3.303 3.363 -0.481", "H 4.188 1.180 -0.063", "H -1.703 1.526 0.252", "H -2.213 -0.893 -2.027", "H -1.942 -2.569 -1.880", "H -2.474 -1.712 -0.515", "H -3.501 -1.999 -1.841", "H 0.880 -0.807 -3.570", "H -0.277 0.212 -3.345", "H -0.659 -1.929 3.576", "H -1.635 -2.207 2.406", "H -3.748 1.125 1.370", "H -2.681 -0.019 1.403"], "saddle 1": ["N -0.529 1.087 -0.827", "Si 0.950 0.669 0.200", "N 1.086 1.588 1.632", "Si 0.447 1.289 3.215", "N 1.345 -0.995 0.146", "Si 2.464 -1.735 -0.944", "N 2.133 1.365 -0.885", "Si 3.760 1.846 -0.573", "F -2.722 -1.684 -2.053", "F -0.753 -0.182 1.440", "N -1.900 -2.376 0.321", "O -0.723 -0.494 -3.133", "O -3.939 0.492 -1.102", "O -3.260 0.644 1.635", "H -0.549 2.081 -1.080", "H -0.542 0.538 -1.725", "H 1.689 2.407 1.568", "H -0.981 1.636 3.408", "H 1.213 2.214 4.103", "H 0.699 -0.083 3.717", "H 0.876 -1.615 0.801", "H 2.404 -3.197 -0.690", "H 2.117 -1.494 -2.369", "H 3.868 -1.291 -0.752", "H 1.825 1.538 -1.844", "H 4.638 1.490 -1.716", "H 3.902 3.313 -0.349", "H 4.234 1.160 0.653", "H -1.407 0.876 -0.346", "H -2.231 -2.116 -0.661", "H -1.227 -3.147 0.267", "H -1.447 -1.549 0.779", "H -2.699 -2.681 0.885", "H -1.491 -1.022 -2.760", "H 0.017 -1.116 -3.197", "H -3.718 0.508 -0.146", "H -3.498 -0.317 -1.458", "H -3.739 0.004 2.182", "H -2.316 0.347 1.659"], "intermediate 1": ["N 0.008 -0.210 1.599", "Si 0.825 -0.793 -0.119", "N 2.114 -1.578 0.747", "Si 3.405 -2.488 0.055", "N 0.993 0.889 -0.604", "Si 1.989 1.422 -1.917", "N -0.641 -1.628 -0.533", "Si -0.938 -2.504 -1.984", "F 1.538 -1.302 -1.635", "F -2.600 0.941 1.202", "N -1.838 1.408 -1.274", "O -3.196 -1.606 1.379", "O -1.758 3.151 2.270", "O 0.918 2.768 1.800", "H -0.906 0.259 1.472", "H 0.606 0.447 2.109", "H 2.122 -1.531 1.764", "H 2.953 -3.668 -0.729", "H 4.232 -2.996 1.184", "H 4.299 -1.693 -0.827", "H 0.937 1.581 0.152", "H 3.387 0.917 -1.886", "H 2.054 2.907 -1.833", "H 1.407 1.072 -3.237", "H -2.020 2.373 -1.566", "H -0.033 -3.665 -2.197", "H -0.869 -1.665 -3.211", "H -2.326 -3.037 -1.893", "H -0.161 -1.003 2.224", "H -2.136 2.301 1.911", "H -0.806 1.246 -1.198", "H -2.250 1.229 -0.313", "H -2.242 0.766 -1.963", "H -3.048 -0.628 1.312", "H -3.915 -1.795 0.758", "H -0.031 2.968 1.997", "H -1.990 3.160 3.210", "H -1.416 -1.644 0.132", "H 1.331 3.630 1.644"], "saddle 2": ["N 0.362 1.062 1.319", "Si 0.852 0.321 -0.428", "N 2.047 -0.689 0.301", "Si 3.024 -1.873 -0.496", "N 1.109 1.914 -1.072", "Si 1.851 2.272 -2.601", "N -0.828 -0.363 -0.565", "Si -1.504 -0.706 -2.176", "F 1.223 -0.371 -1.982", "F -2.393 1.448 0.900", "N -0.790 -2.612 0.778", "O -0.318 -1.023 3.304", "O -1.826 2.969 -1.175", "O -2.870 -0.246 2.774", "H -0.553 1.543 1.280", "H 1.056 1.725 1.676", "H 2.196 -0.621 1.306", "H 2.228 -2.953 -1.135", "H 3.877 -2.497 0.551", "H 3.922 -1.302 -1.532", "H 1.148 2.687 -0.408", "H 3.177 1.629 -2.788", "H 2.052 3.745 -2.637", "H 0.991 1.896 -3.748", "H -1.705 -3.067 0.825", "H -0.975 -2.000 -2.656", "H -1.228 0.376 -3.140", "H -2.970 -0.824 -1.982", "H 0.251 0.331 2.044", "H -0.902 2.687 -1.309", "H -0.500 -2.385 1.735", "H -0.125 -3.286 0.391", "H -0.819 -1.428 0.053", "H -0.086 -0.918 4.239", "H -1.267 -0.744 3.232", "H -3.359 0.203 3.478", "H -2.110 2.439 -0.387", "H -1.507 0.216 -0.029", "H -2.729 0.446 2.062"], "intermediate 2": ["N 0.388 1.082 1.323", "Si 0.879 0.340 -0.416", "N 2.055 -0.684 0.311", "Si 3.000 -1.901 -0.480", "N 1.115 1.927 -1.072", "Si 1.839 2.284 -2.613", "N -0.834 -0.333 -0.549", "Si -1.514 -0.682 -2.179", "F 1.219 -0.361 -1.967", "F -2.388 1.422 0.856", "N -0.806 -2.753 0.807", "O -0.275 -0.956 3.336", "O -1.819 3.032 -1.157", "O -2.851 -0.327 2.695", "H -0.513 1.585 1.283", "H 1.095 1.730 1.684", "H 2.203 -0.619 1.316", "H 2.173 -2.963 -1.107", "H 3.841 -2.535 0.570", "H 3.905 -1.356 -1.524", "H 1.152 2.704 -0.413", "H 3.163 1.641 -2.809", "H 2.033 3.757 -2.653", "H 0.965 1.899 -3.746", "H -1.704 -3.234 0.888", "H -0.960 -1.963 -2.655", "H -1.232 0.432 -3.099", "H -2.975 -0.812 -1.974", "H 0.259 0.352 2.048", "H -0.897 2.749 -1.295", "H -0.488 -2.543 1.757", "H -0.144 -3.419 0.404", "H -0.842 -1.280 -0.007", "H -0.079 -0.694 4.247", "H -1.235 -0.742 3.205", "H -3.383 0.082 3.393", "H -2.110 2.478 -0.389", "H -1.509 0.277 -0.024", "H -2.724 0.385 2.004"], "saddle 3": ["N -0.053 1.191 -1.383", "Si -0.149 -0.585 -1.057", "N 1.047 -1.610 -1.776", "Si 0.878 -2.475 -3.265", "N -1.447 -1.082 -0.034", "Si -3.037 -1.515 -0.545", "N 1.017 -0.291 0.539", "Si 1.660 -1.709 1.431", "F -1.167 -0.790 -2.447", "F -0.149 1.359 2.477", "N -1.606 2.408 0.315", "O 2.750 1.936 -0.285", "O -1.411 -0.825 3.089", "O 1.751 3.045 1.995", "H 0.878 1.598 -1.243", "H -0.346 1.422 -2.335", "H 1.973 -1.678 -1.361", "H 2.121 -3.274 -3.435", "H -0.272 -3.414 -3.259", "H 0.742 -1.602 -4.461", "H -1.336 -1.067 0.982", "H -3.805 -1.843 0.687", "H -3.765 -0.420 -1.242", "H -3.077 -2.708 -1.429", "H 1.815 0.301 0.238", "H 2.867 -2.164 0.708", "H 2.014 -1.277 2.800", "H 0.637 -2.770 1.465", "H 3.716 1.887 -0.238", "H -0.832 1.818 -0.594", "H -2.580 2.105 0.249", "H -1.224 2.114 1.231", "H -1.588 3.429 0.261", "H 2.464 2.403 0.542", "H 0.514 0.325 1.218", "H -2.356 -0.632 3.170", "H -0.980 0.055 2.919", "H 1.339 3.910 1.859", "H 0.998 2.424 2.215"], "intermediate 3": ["N -0.389 1.658 -0.943", "Si -0.448 -0.083 -1.181", "N 0.497 -0.840 -2.435", "Si -0.077 -1.302 -3.995", "N -1.456 -0.994 -0.097", "Si -3.107 -1.403 -0.350", "N 1.091 -0.283 0.109", "Si 1.868 -1.886 0.291", "F -1.793 0.069 -2.277", "F 0.399 0.658 2.734", "N -1.616 1.963 1.603", "O -0.559 -1.775 2.842", "O 3.027 1.895 -0.254", "O 2.166 2.515 2.270", "H 0.516 2.089 -0.760", "H -0.864 2.200 -1.663", "H 1.504 -0.926 -2.320", "H 1.047 -1.994 -4.684", "H -1.220 -2.248 -3.929", "H -0.491 -0.167 -4.865", "H -1.090 -1.300 0.806", "H -3.347 -2.254 -1.546", "H -3.545 -2.184 0.841", "H -4.016 -0.230 -0.459", "H 1.827 0.401 -0.157", "H 0.860 -2.955 0.177", "H 2.877 -2.000 -0.785", "H 2.533 -1.939 1.612", "H -1.462 -1.734 3.188", "H -1.266 1.937 0.599", "H -2.519 1.486 1.675", "H -0.889 1.461 2.180", "H -1.721 2.931 1.923", "H -0.224 -0.842 2.887", "H 0.779 0.056 1.040", "H 3.945 1.591 -0.217", "H 2.801 2.149 0.677", "H 1.517 1.795 2.504", "H 2.844 2.484 2.960"], "saddle 4": ["N -0.287 1.795 -1.063", "Si -0.687 0.167 -1.474", "N 0.350 -0.632 -2.591", "Si 0.023 -2.027 -3.551", "N -1.523 -0.807 -0.337", "Si -3.216 -1.145 -0.310", "N 1.276 -0.244 0.170", "Si 1.985 -1.819 -0.074", "F -2.029 0.499 -2.415", "F 0.229 0.447 2.885", "N -1.411 2.050 1.587", "O -0.526 -2.007 2.399", "O 2.469 2.675 0.050", "O 2.179 2.163 2.740", "H 0.672 2.046 -0.816", "H -0.671 2.497 -1.697", "H 1.259 -0.190 -2.737", "H 1.141 -3.004 -3.474", "H -1.217 -2.657 -3.038", "H -0.177 -1.709 -4.992", "H -1.011 -1.217 0.445", "H -3.691 -1.867 -1.519", "H -3.471 -2.003 0.875", "H -4.049 0.081 -0.180", "H 1.918 0.524 -0.045", "H 0.946 -2.826 -0.386", "H 2.941 -1.725 -1.203", "H 2.727 -2.297 1.125", "H -1.442 -2.113 2.692", "H -1.064 2.036 0.590", "H -2.386 1.739 1.618", "H -0.800 1.399 2.162", "H -1.356 3.002 1.963", "H -0.277 -1.081 2.658", "H 0.915 -0.061 1.114", "H 3.401 2.561 -0.184", "H 2.424 2.497 1.022", "H 1.468 1.471 2.839", "H 2.968 1.781 3.152"], "the products' complex": ["N 0.265 -0.375 -0.910", "Si -0.702 0.061 0.610", "N -1.505 1.602 0.554", "Si -3.195 1.841 0.234", "N -0.786 -1.131 1.853", "Si -1.918 -2.427 1.996", "N 1.134 -3.162 -0.568", "Si 1.961 -3.309 0.959", "F -2.072 -0.675 -0.172", "F 0.719 0.748 1.280", "N 3.056 2.618 0.779", "O -1.326 0.596 -3.296", "O -0.297 2.793 -1.942", "O 2.232 1.731 -1.635", "H 1.092 0.222 -1.065", "H -0.315 -0.298 -1.759", "H -1.058 2.340 1.098", "H -3.488 3.271 0.522", "H -4.094 1.017 1.082", "H -3.534 1.580 -1.186", "H -0.082 -1.067 2.585", "H -1.839 -3.404 0.878", "H -1.595 -3.153 3.253", "H -3.328 -1.971 2.090", "H 0.276 -3.709 -0.662", "H 3.078 -4.290 0.910", "H 2.538 -1.997 1.346", "H 0.982 -3.744 1.980", "H 0.590 -1.371 -0.842", "H 3.967 2.326 1.138", "H 2.341 2.132 1.327", "H 2.966 3.618 0.976", "H 1.699 -3.304 -1.407", "H -2.256 0.544 -3.028", "H -1.003 1.439 -2.895", "H -0.689 2.493 -1.095", "H 0.643 2.492 -1.884", "H 2.635 2.105 -0.783", "H 2.911 1.818 -2.320"]}, "run_times": ["search by a learned potential (OrbMol-v2) plus a model of solvation (39 atoms): 1,295 s on 32 vCPUs (AMD EPYC).", "convergence of saddles, with the descents to their ends, by B3LYP-D4 in C-PCM water, in PySCF, 6 runs (39 atoms): 624 to 1,459 s each on 16 vCPUs (AMD EPYC, Intel Xeon).", "relaxation of the lowest candidates by B3LYP-D4 in C-PCM water, in PySCF, 5 runs (39 atoms): 724 to 1,003 s each on 16 vCPUs (AMD EPYC, Intel Xeon).", "vibrations by B3LYP-D4 in C-PCM water, in PySCF, 18 runs (39 atoms): 783 to 1,934 s each on 32 vCPUs (AMD EPYC, Intel Xeon).", "def2-TZVPD single points in PySCF, in four functionals in SMD water, and in ωB97M-V also in C-PCM and a vacuum, 10 runs (39 atoms): 994 to 1,859 s each on 8 vCPUs (AMD EPYC, Intel Xeon).", "search by a learned potential (OrbMol-v2) plus a model of solvation, 3 runs (17 to 22 atoms): 206 to 483 s each on 16 vCPUs (AMD EPYC).", "relaxation of the lowest candidates by B3LYP-D4 in C-PCM water, in PySCF, 2 runs (17 to 22 atoms): 163 to 413 s each on 8 vCPUs (AMD EPYC).", "vibrations by B3LYP-D4 in C-PCM water, in PySCF, 3 runs (17 to 22 atoms): 161 to 444 s each on 16 vCPUs (AMD EPYC).", "relaxation of the lowest candidates by B3LYP-D4 in C-PCM water, in PySCF, 3 runs (2 to 17 atoms): 12 to 150 s each on 4 vCPUs (AMD EPYC).", "search by a learned potential (OrbMol-v2) plus a model of solvation, 2 runs (2 to 7 atoms): 11 to 22 s each on 4 vCPUs (AMD EPYC).", "vibrations by B3LYP-D4 in C-PCM water, in PySCF, 2 runs (2 to 7 atoms): 7 to 32 s each on 4 vCPUs (AMD EPYC).", "def2-TZVPD single points in PySCF, in four functionals in SMD water, and in ωB97M-V also in C-PCM and a vacuum, 5 runs (2 to 22 atoms): 11 to 417 s each on 4 vCPUs (AMD EPYC)."]}